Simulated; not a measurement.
{"formula": "TaNb2Tc3", "space_group": "P4/mmm", "property": "plasma frequency and Fermi velocity", "method": {"name": "r²SCAN", "program": "The DFT code and BoltzTraP2 26.3.1", "known_error": "In our tests on 28 metals, its plasma frequencies missed the measured ones by 13% in the median and were mostly too high, most of all in the magnets Fe and FeSn, at 1.7 and 2.6 times the measured."}, "notes": ["BoltzTraP2 interpolated the bands from 3388 irreducible k-points. The sums over the Fermi surface are at 300 K, without spin–orbit coupling. The plasma frequency is Drude's, unscreened. All electrons are taken to have one mean free path λ, which isn't calculated. Correlations that make electrons heavier are left out."], "structure": {"cell": {"a": 3.174, "c": 9.52}, "sites": [["Ta", "1a", 0, 0, 0], ["Nb", "2g", 0, 0, 0.3334], ["Tc", "1d", 0.5, 0.5, 0.5], ["Tc", "2h", 0.5, 0.5, 0.1663]], "relaxed_in": "r²SCAN", "starting_structure": "a calculated one from the Open Quantum Materials Database"}, "values": {"plasma_frequency_eV": 5.52, "rms_fermi_velocity_1e5_m_per_s": 8.55, "resistivity_times_mean_free_path_1e-16_ohm_m2": 14.1, "lowest_plasma_frequency_eV": 5.37, "highest_plasma_frequency_eV": 5.6, "resistivity_times_mean_free_path_along_best_axis_1e-16_ohm_m2": 13.9, "resistivity_times_mean_free_path_along_worst_axis_1e-16_ohm_m2": 14.5}, "ground_state": {"method": "r²SCAN", "program": "dft", "energy_above_hull_meV_per_atom": 1, "magnetic_order": "none"}, "notes_on_the_results": {"notes": ["The plasma frequency is 5.60 eV in the ab plane and 5.37 along c, with a root mean square of 5.52. On their own k-mesh, these sums have 0.26 states per eV and atom at the Fermi level.", "The resistivity times λ is 13.9 × 10⁻¹⁶ Ω m² in the ab plane and 14.5 along c, with a harmonic mean of 14.1."]}, "run_times": {"this_property": ["r²SCAN single point with band energies, 6 runs (6 atoms, 432 k-points): from 29 s (bands at 320 k-points) to 46 s (bands at 216 k-points) on 4 vCPUs (Intel Xeon), summing to 3.6 min.", "r²SCAN single point with band energies, 4 runs (6 atoms, 432 k-points): from 13 s (bands at 510 k-points) to 45 s (bands at 1,280 k-points) on 16 vCPUs (Intel Xeon), summing to 1.7 min.", "BoltzTraP2, band interpolation and Boltzmann transport, 4 runs (6 atoms, 7 bands): from 13 s (84 irreducible k-points) to 24 s (1,280 irreducible k-points) on 4 vCPUs (Intel Xeon), summing to 70 s.", "BoltzTraP2, band interpolation and Boltzmann transport (6 atoms, 7 bands, 3,388 irreducible k-points): 57 s on 32 vCPUs (AMD EPYC).", "Together these used 77 vCPU-minutes."]}}